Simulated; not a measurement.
{"formula": "MnCuAl2", "space_group": "P4/mmm", "property": "magnetocrystalline anisotropy and orbital moments", "method": {"name": "r²SCAN with spin–orbit coupling, in the projected form, by second variation, summed by tetrahedra", "program": "dft", "known_error": "On 20 ferromagnetic metals in our tests, given their measured structures and orders, it had the measured easy direction for 16 and the anisotropy constant within a factor of two for 10, but another order can reverse its sign. r²SCAN has no unique form for spins that can tilt. On 60 random magnets with small cells, in the DFT code but with smearing, older PAW data and coarser k-meshes, the spin–orbit part in its multicollinear form, which we trust less, differed from the projected form's by a median of 21%, and had the other sign for 6. In the projected form, second variation came within 10% of self-consistent runs for 56 of the 58 of those that had both."}, "notes": ["The anisotropy is for 0 K, and includes the dipolar energy. We haven't tested the orbital moments against measurements.", "The remaining notes are on the crystal's structure and ground state.", "r²SCAN can give a metal moments that are too large, or that the real one lacks, and can choose the wrong order."], "structure": {"cell": {"a": 3.915, "c": 3.468}, "sites": [["Mn", "1a", 0, 0, 0], ["Cu", "1c", 0.5, 0.5, 0], ["Al", "2e", 0, 0.5, 0.5]], "relaxed_in": "r²SCAN", "starting_structure": "a calculated one from the Alexandria database"}, "values": {"anisotropy_constant_MJ_per_m3": -0.12, "anisotropy_energy_meV_per_magnetic_atom": -0.038, "easy_plane_at_right_angles_to": "c", "direction_is_clear_of_the_k_point_error": true, "field_that_turns_it_out_of_the_plane_T": 0.46, "spin_magnetisation_T": 0.63, "orbital_moments_μB": {"spins along c": {"Mn": 0.015}, "spins along a": {"Mn": 0.016}}}, "ground_state": {"method": "r²SCAN", "program": "dft", "energy_above_hull_meV_per_atom": 0, "magnetic_order": "ferromagnetic"}, "notes_on_the_results": {"notes": ["Spin–orbit coupling is added to the collinear state by second variation. In r²SCAN the spin moments within atomic spheres are Mn 3.08, Al −0.08 μB.", "The spins lie in the plane at right angles to c. Along c they cost 0.0382 meV per magnetic atom more, so K = −0.115 MJ/m³, to within about 0.011 from the k-points and how they are summed.", "In meV per magnetic atom, the energy along a less that along c is made of −0.055 from spin–orbit coupling in second variation with smearing, +0.008 from removing the smearing and +0.009 from the dipolar fields between the atoms (without a sample's shape). Half the change in each element's spin–orbit energy is Mn −0.038, Cu −0.019, Al +0.002. That splits what two elements cause together equally between them, and would add up to the first part if second order were exact.", "Orbital moments are means over a site's atoms, projected on orthogonalised (Löwdin) atomic orbitals, in second variation, and positive where parallel to the atom's spin.", "As a magnet it has no easy axis, and so no magnetic hardness.", "The dipolar part is summed over the spin density of the run without spin–orbit coupling. It leaves out each atom's field on itself, taking an atom to be all the points that lie nearest to it. With touching spheres as the atoms, it would be +0.008 meV per magnetic atom, in place of +0.009.", "In its projected form, r²SCAN sees the spin density only along the direction that is being tested, so a tilt of the spins away from that direction has no exchange field.", "The finest k-mesh has 5,488 points. The directions' energies are summed on it by tetrahedra, which have no smearing but converge more slowly with the k-mesh. The density, the spin and orbital moments and the elements' shares have a Gaussian smearing of 0.1 eV. The PAW data and the cutoff, of 528 eV, are the defaults of the DFT code.", "The remaining notes are on the crystal's structure and ground state.", "The crystal's relaxation began in space group Cmmm with 4 atoms in the primitive cell, and ended within 0.03 Å of the higher symmetry of space group P4/mmm."]}, "run_times": {"this_property": ["r²SCAN single point (4 atoms, 686 k-points, spin-polarised): 9 s on 4 vCPUs (Intel Xeon).", "NumPy and SciPy, dipolar sum over the spin density: 2 s on 4 vCPUs (Intel Xeon).", "r²SCAN single point with force-theorem magnetic anisotropy, continued from the converged state (4 atoms, 686 k-points, 5,488-point k-mesh for the non-self-consistent bands, spin-polarised): 62 s on 4 vCPUs (Intel Xeon).", "Together these used 4.9 vCPU-minutes."]}}